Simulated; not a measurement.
{"formula": "FeCoP", "space_group": "P4/nmm", "property": "optical response and colour of a metal", "method": {"name": "r²SCAN", "program": "dft", "known_error": "In our tests on 21 metals, its reflectance near 633 nm missed the measured one by 4 percentage points in the median, but by 19 to 28 in copper, TiN and AuAl₂, and in an earlier test by 38 in VN."}, "notes": ["The spectrum is that of independent particles, without local fields or spin–orbit coupling. The free electrons' damping isn't calculated, but taken as 0.1 eV. The transitions between bands are smeared by 0.1 eV, and their lifetimes, which would smooth peaks and dips, are left out.", "A reflectance is a flat surface's at normal incidence, and the colour is that of its mirror reflection in daylight. They and ε are means over polarisations. The film is free-standing and has that mean ε, and the sunlight is AM1.5G. The sphere is far smaller than the wavelength, and a value for a range is a mean over photon energy.", "These are the figures of the magnetic order that is given, and can change much with that order. The plasma energy and colour can be far off if the moments are false.", "The lowest plasmon is taken as the first energy at which ε₁ rises through zero with an ε₂ under 2, or under 5 if that zero is sharp. The strongest peak of energy loss can lie far higher. Over 8 eV ε₁ often grazes zero, so the plasmon can be many eV wide, and another zero could have counted. Its energy hasn't been tested against measurement.", "The remaining notes are on the crystal's structure and ground state.", "r²SCAN puts the magnetic metals Cr, Fe and Co too low in energy beside many of their compounds, so one that has been made can seem unstable, most of all where that element is among its competing phases.", "r²SCAN can give a metal moments that are too large, or that the real one lacks, and can choose the wrong order."], "caution": "The crystal's structure or ground state is in some doubt; see the notes after the results.", "values": {"unscreened_plasma_energy_of_free_electrons_eV": 2.0, "polarisation_of_plasmon_and_onset": "none, as they are those of the mean ε", "lowest_plasmon_eV": 22.27, "interband_onset_eV": null, "reflectance_percent": {"450 nm": 58, "550 nm": 59, "633 nm": 56, "650 nm": 56}, "permittivity_at_633_nm": {"ε1": 11, "ε2": 26}, "interband_ε2": {"0.5 eV": 41, "0.75 eV": 27, "1 eV": 24, "1.25 eV": 28, "1.5 eV": 35, "2 eV": 27, "3 eV": 18, "5 eV": 8.2}, "colour_CIELAB": {"L*": 81, "a*": -2, "b*": 0, "C*": 2}, "sunlight_absorbed_by_an_opaque_piece_percent": 44, "daylight_through_a_10_nm_film_percent": 16, "width_of_hyperbolic_range_eV": 0.0, "absorption_of_a_small_sphere_in_water_um2_per_um3": {"400 to 700 nm": 11, "700 to 1350 nm": 2.8}, "mean_interband_ε2_from_800_to_2500_nm": 29}, "structure": {"origin_choice": 2, "cell": {"a": 3.475, "c": 5.567}, "sites": [["Fe", "2c", 0.25, 0.25, 0.3596], ["Co", "2a", 0.75, 0.25, 0], ["P", "2c", 0.25, 0.25, 0.7558]], "relaxed_in": "r²SCAN", "starting_structure": "a calculated one from the Alexandria database"}, "ground_state": {"method": "r²SCAN", "program": "dft", "energy_above_hull_meV_per_atom": 48, "magnetic_order": "antiferromagnetic"}, "notes_on_the_results": {"notes": ["The mean ε₁ first rises through zero at 0.25 eV, but with an ε₂ of 60 that is too damped to count as a plasmon. The lowest zero that is sharp, or has little loss, is the plasmon at 22.27 eV.", "Up to 8 eV, the mean ε₂ of the transitions between bands has local peaks of 35 at 1.5 eV and 8.7 at 5.1 eV. It is already over 1 at 0.3 eV, the lowest energy that is looked at, so no onset is given. A clear window, in which it stays under 1 just above the plasmon, is looked for only where the plasmon lies under 5 eV.", "At 633 nm, by axis, ε is 18 + 27i across c and −3.8 + 25i along c. Depending on the polarisation, it reflects 54% across c and 60% along c, a contrast of 6 points.", "Between 0.5 and 5 eV, a small sphere of it in water absorbs with its most prominent peak at 4.32 eV, where its cross-section for each volume is 57 μm² per μm³ and ε is −0.56 + 6.5i for the polarisation that absorbs most. The sphere's plasmon needs ε₁ near −3.5 and a small ε₂.", "From 1.55 eV to 2.67 eV, ε₁ is negative for one polarisation and positive for another, and that is the widest of several such stretches. But to count as hyperbolic it has to be larger in size than ε₂ in both, and no such range is 0.05 eV wide. Within that stretch it comes nearest at 1.72 eV, where ε is 21 + 23i across c and −15 + 37i along c.", "The remaining notes are on the crystal's structure and ground state.", "The crystal lies 48 meV per atom above another structure of this formula, one from the Materials Project in space group Pnma."]}, "run_times": {"this_property": ["r²SCAN single point with independent-particle optics (12 atoms, 600 k-points, 300-point k-mesh for the optics, 163 bands, k·p interpolation between the k-points, spin-polarised): 88 s on 16 vCPUs (AMD EPYC)."]}}